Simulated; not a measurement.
{"formula": "LaMnN2", "space_group": "Pmmn", "property": "lattice thermal conductivity", "of": {"temperature_K": 600}, "method": {"name": "the phonons' Boltzmann equation with three-phonon, four-phonon and isotope scattering but none by spins, and wave-like tunnelling between branches, on forces from r²SCAN", "program": "The DFT code, phono3py 4.13 and FourPhonon 1.3, with our own scripts for the force constants", "known_error": "In our test of r²SCAN near 300 K on 7 crystals with such strongly damped phonons, it was typically a factor of 1.4 from the measured value, and mostly too low. None of those was a metal or a magnet, or held hydrogen."}, "notes": ["The crystal is taken as perfectly ordered, and any mixing of its elements on one kind of site, as in a solid solution, would usually lower the conductivity, and greatly if their masses differ widely.", "The conductivity is a mean over directions, for the perfect lattice as it is at 0 K, whether or not that survives to this temperature.", "The force constants were fitted to the forces in 68 randomly displaced supercells, with Born charges found by perturbation theory with PBEsol+U, on the crystal as relaxed in that, with a U of 3.9 eV on Mn.", "The strongest bonds set the cubic forces' share, which says little of a loosely held atom.", "The carriers' medians are weighted by the heat that each mode carries, and that of the free path needn't be the product of the other two. These medians follow whichever modes still carry the heat, so more scattering can raise them.", "The carriers' speed along a direction is only its part that way, and the figures that name no direction are of the mean.", "Branches are counted from the lowest at each wavevector.", "The phonons' mesh has 1,365 wavevectors, and a listed mode's share of the heat is that of all its equivalent wavevectors together. The modes nearest Γ also stand for the longer waves that the mesh misses, so their shares, and those of the lowest frequencies, depend on the mesh.", "Tunnelling between branches is in the conductivity, and is left out of the shares of the heat and of the medians.", "The heat capacity and the diffusivity too are the vibrations' alone.", "Wavevectors q are in the reciprocal axes of the conventional cell.", "The remaining notes are on the crystal's structure and ground state.", "r²SCAN can choose the wrong magnetic order, or give one to a crystal that really has none."], "caution": "Some of these results are doubtful; see the notes after them.", "values": {"conductivity_W_per_m_K": 4.1, "conductivity_by_axis_W_per_m_K": {"a": 3.3, "b": 6.1, "c": 3.0}, "isotopically_pure_conductivity_W_per_m_K": 4.1, "conductivity_in_100_nm_grains_W_per_m_K": 3.2, "conductivity_by_axis_within_one_100_nm_grain_W_per_m_K": {"a": 2.8, "b": 4.9, "c": 2.0}, "frequency_below_which_heat_is_carried_in_100_nm_grains_cm-1": {"50%": 111, "90%": 488}, "percent_of_heat_by_the_lowest_three_branches_in_100_nm_grains": 49, "lattice_thermal_diffusivity_mm2_per_s": 1.4, "isochoric_heat_capacity_MJ_per_m3_K": 2.92, "heat_carriers": {"median_free_path_nm": 9.3, "median_speed_km_per_s": 3.2, "median_lifetime_ps": 3.3, "percent_of_heat_capacity_that_carries_half_the_heat": 1.3}, "heat_carriers_along_the_best_direction": {"median_speed_km_per_s": 2.7, "median_lifetime_ps": 2.3, "percent_of_heat_capacity_that_carries_half_the_heat": 1.8}, "heat_carriers_along_the_worst_direction": {"median_speed_km_per_s": 2.8, "median_lifetime_ps": 13, "percent_of_heat_capacity_that_carries_half_the_heat": 0.11}, "frequency_below_which_heat_is_carried_cm-1": {"50%": 82, "90%": 369}, "percent_of_heat_by_frequency_cm-1": {"0 to 100": 57, "100 to 200": 22, "200 to 300": 8, "300 to 400": 4, "400 to 500": 2, "500 to 600": 2, "600 to 700": 5, "over 700": 1}, "percent_of_heat_by_branch": {"1": 22, "2": 19, "3": 20, "4": 4, "5": 6, "6": 3, "7 to 24": 27}, "modes_that_carry_the_most_heat": [{"branch": 1, "at": "q = (0, 1/13, 0)", "equivalent_wavevectors": 2, "frequency_cm-1": 26, "speed_km_per_s": 3.8, "lifetime_ps": 99, "percent_of_heat": 4.4}, {"branch": 2, "at": "q = (0, 0, 1/7)", "equivalent_wavevectors": 2, "frequency_cm-1": 22, "speed_km_per_s": 3.6, "lifetime_ps": 93, "percent_of_heat": 3.3}, {"branch": 3, "at": "q = (0, 0, 1/7)", "equivalent_wavevectors": 2, "frequency_cm-1": 39, "speed_km_per_s": 6.2, "lifetime_ps": 28, "percent_of_heat": 3.0}, {"branch": 3, "at": "q = (0, 1/13, 1/7)", "equivalent_wavevectors": 4, "frequency_cm-1": 60, "speed_km_per_s": 6.2, "lifetime_ps": 14, "percent_of_heat": 2.6}, {"branch": 1, "at": "q = (1/15, 1/13, 1/7)", "equivalent_wavevectors": 8, "frequency_cm-1": 37, "speed_km_per_s": 3.4, "lifetime_ps": 21, "percent_of_heat": 2.1}, {"branch": 3, "at": "q = (1/15, 0, 0)", "equivalent_wavevectors": 2, "frequency_cm-1": 34, "speed_km_per_s": 5.3, "lifetime_ps": 24, "percent_of_heat": 1.9}, {"branch": 3, "at": "q = (0, 1/13, 0)", "equivalent_wavevectors": 2, "frequency_cm-1": 48, "speed_km_per_s": 6.8, "lifetime_ps": 12, "percent_of_heat": 1.7}, {"branch": 1, "at": "q = (1/15, 0, 1/7)", "equivalent_wavevectors": 4, "frequency_cm-1": 28, "speed_km_per_s": 3.1, "lifetime_ps": 31, "percent_of_heat": 1.4}], "heat_capacity_weighted_anharmonic_linewidth_percent_of_frequency": 5.1, "cubic_forces_at_classical_thermal_displacements_percent_of_harmonic": 20, "four_phonon_percent_of_heat_carrying_phonons_scattering": 9, "tunnelling_percent_of_conductivity": 9}, "structure": {"origin_choice": 2, "cell": {"a": 3.547, "b": 3.896, "c": 7.774}, "sites": [["La", "2a", 0.25, 0.25, 0.1693], ["Mn", "2a", 0.25, 0.25, 0.5868], ["N", "2a", 0.25, 0.25, 0.8485], ["N", "2b", 0.25, 0.75, 0.5649]], "relaxed_in": "r²SCAN", "starting_structure": "a calculated one, made by putting other elements into a structure from the Materials Project or the Crystallography Open Database and relaxing it with the learned potential PET-OMat"}, "ground_state": {"method": "r²SCAN", "program": "dft", "energy_above_hull_meV_per_atom": 0, "magnetic_order": "antiferromagnetic"}, "notes_on_the_results": {"notes": ["The forces are those of the antiferromagnetic state that was calculated, at 0 K. Its spins then have less symmetry than the crystal, so the fit averages the force constants over their domains, and misses the harmonic forces by 5.8%. Heat that the spins carry is left out, and so is their scattering of phonons. That scattering would lower the lattice's part, above all where the spins are disordered. In our test at 300 K, MnF₂, MnO and MnTe, and NiO and Fe₂O₃ with a U, came out at 0.7 to 1.4 times their measured conductivities, but Cr₂O₃ at 3.4 times.", "The conductivity would be 9% higher without four-phonon scattering, and 2% lower in the relaxation-time approximation.", "Our own correction for the longest sound waves, which phono3py's mesh samples poorly, gives 12% of the conductivity.", "The grains' walls are taken to scatter every phonon. The conductivity in grains includes 0.39 W/(m K) of tunnelling, which was calculated again with the walls' scattering added to the modes' widths. The values by axis within one grain include tunnelling.", "Tunnelling isn't calculated again for the mean values without four-phonon scattering and with one isotope of each element, but is held at 0.39 W/(m K).", "By the fitted force constants, the lowest optical mode at Γ is 93 cm⁻¹, moving the atoms mostly along a, with 89% of its kinetic energy on La; and the lowest mode of the waves that double the cell, at q = (0, 0, 1/2), is 65 cm⁻¹, moving the atoms mostly along b, with 94% of its kinetic energy on La. A mode can be low because its atoms are heavy, so these shares needn't show which atom is held most loosely.", "At 600 K its phonons are strongly damped. Heat then also shifts their frequencies, which is left out, and can change the value by a third or more.", "A separate calculation of its harmonic spectrum, by frozen waves, found no imaginary mode at its own wavevectors.", "The remaining notes are on the crystal's structure and ground state.", "Without a U, the gap in r²SCAN of a compound with moments on an open d shell can be several times too narrow."]}, "run_times": {"this_property": ["Drawing of randomly displaced supercells: 2 s on 4 vCPUs (AMD EPYC).", "r²SCAN single point, 72 runs (spin-polarised): from 30 s (48 atoms, 25 k-points) to 3.8 min (80 atoms, 48 k-points) on 16 vCPUs (AMD EPYC), summing to 1.8 h.", "PBEsol+U single point, 4 runs (16 atoms, spin-polarised): from 7 s (24 k-points, light settings) to 12 s (48 k-points) on 4 vCPUs (AMD EPYC), summing to 40 s.", "PBEsol+U single point, 2 runs (16 atoms, spin-polarised): 10 s (168 k-points) and 12 s (192 k-points) on 16 vCPUs (AMD EPYC).", "PBEsol+U search for the lowest filling of the orbitals, 2 runs (16 atoms, spin-polarised, light settings): 5 s (12 k-points) and 7 s (16 k-points) on 4 vCPUs (AMD EPYC).", "PBEsol+U relaxation (16 atoms, 96 k-points, spin-polarised, 6 steps): 19 s on 16 vCPUs (AMD EPYC).", "PBEsol+U single point with band energies, 2 runs (16 atoms, 168 k-points, spin-polarised): 14 s (bands at 24 k-points) and 27 s (bands at 181 k-points) on 16 vCPUs (AMD EPYC).", "PBEsol+U DFPT permittivity and Born charges with their ground state (16 atoms, 168 k-points, 384-point k-mesh for the density and further k-points of its own for the field's response, spin-polarised): 2.6 min on 16 vCPUs (AMD EPYC).", "phono3py and FourPhonon, phonon Boltzmann transport with three-phonon scattering and randomly sampled four-phonon processes, after a fit of force constants to given forces (8 atoms, 1,365 three-phonon q-points): 2.8 min on 16 vCPUs (AMD EPYC).", "Together these used 30 vCPU-hours."]}}